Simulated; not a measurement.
{"formula": "CaMg6In6", "space_group": "Immm", "property": "optical response and colour of a metal", "method": {"name": "r²SCAN", "program": "dft", "known_error": "In our tests on 21 metals, its reflectance near 633 nm missed the measured one by 4 percentage points in the median, but by 19 to 28 in copper, TiN and AuAl₂, and in an earlier test by 38 in VN."}, "notes": ["The spectrum is that of independent particles, without local fields or spin–orbit coupling. The free electrons' damping isn't calculated, but taken as 0.1 eV. The transitions between bands are smeared by 0.1 eV, and their lifetimes, which would smooth peaks and dips, are left out.", "A reflectance is a flat surface's at normal incidence, and the colour is that of its mirror reflection in daylight. They and ε are means over polarisations. The film is free-standing and has that mean ε, and the sunlight is AM1.5G. The sphere is far smaller than the wavelength, and a value for a range is a mean over photon energy.", "The lowest plasmon is taken as the first energy at which ε₁ rises through zero with an ε₂ under 2, or under 5 if that zero is sharp. The strongest peak of energy loss can lie far higher. Over 8 eV ε₁ often grazes zero, so the plasmon can be many eV wide, and another zero could have counted. Its energy hasn't been tested against measurement."], "values": {"unscreened_plasma_energy_of_free_electrons_eV": 4.88, "least_unscreened_plasma_energy_over_polarisations_eV": 4.15, "polarisation_of_plasmon_and_onset": "along c", "lowest_plasmon_eV": 11.28, "interband_onset_eV": null, "reflectance_percent": {"450 nm": 78, "550 nm": 78, "633 nm": 76, "650 nm": 76}, "permittivity_at_633_nm": {"ε1": -23, "ε2": 29}, "interband_ε2": {"0.5 eV": 148, "0.75 eV": 91, "1 eV": 53, "1.25 eV": 41, "1.5 eV": 39, "2 eV": 28, "3 eV": 9.1, "5 eV": 1.8}, "plasmonic_quality_−ε1/ε2_at_633_nm": 0.78, "colour_CIELAB": {"L*": 91, "a*": -1, "b*": -1, "C*": 1}, "sunlight_absorbed_by_an_opaque_piece_percent": 23, "daylight_through_a_10_nm_film_percent": 14, "width_of_hyperbolic_range_eV": 0.0, "absorption_of_a_small_sphere_in_water_um2_per_um3": {"400 to 700 nm": 8.5, "700 to 1350 nm": 2.7}, "mean_interband_ε2_from_800_to_2500_nm": 66}, "structure": {"cell": {"a": 6.127, "b": 9.762, "c": 10.474}, "sites": [["Ca", "2a", 0, 0, 0], ["Mg", "4h", 0, 0.2579, 0.5], ["Mg", "8k", 0.25, 0.25, 0.25], ["In", "4g", 0, 0.3487, 0], ["In", "4i", 0, 0, 0.3418], ["In", "4j", 0.5, 0, 0.1749]], "relaxed_in": "r²SCAN", "starting_structure": "a calculated one from the Alexandria database"}, "ground_state": {"method": "r²SCAN", "program": "dft", "energy_above_hull_meV_per_atom": 34, "magnetic_order": "none"}, "notes_on_the_results": {"notes": ["The free electrons' plasma energy is 4.88 eV (5.2 along a, 4.1 along b and 5.2 along c). The plasmon is given for light polarised along c, where the crystal conducts best. With the transitions between bands, the lowest plasmon lies at 11.28 eV, where that polarisation's ε₁ rises through zero and ε₂, with the free electrons' part, is 0.12.", "For light polarised along c, the ε₂ of the transitions between bands is already over 1 at 0.3 eV, the lowest energy that is looked at, so no onset is given. A clear window, in which it stays under 1 just above the plasmon, is looked for only where the plasmon lies under 5 eV.", "At 633 nm, depending on the polarisation, it reflects 76% along a, 74% along b and 78% along c, a contrast of 4 points.", "The absorption of a small sphere of it in water has no strong, clear peak between 0.5 and 5 eV, but rises to 163 μm² per μm³ by 5 eV. The sphere's plasmon needs ε₁ near −3.5 and a small ε₂."]}, "run_times": {"this_property": ["r²SCAN single point with independent-particle optics (13 atoms, 180 k-points, 90-point k-mesh for the optics, 169 bands, k·p interpolation between the k-points): 93 s on 4 vCPUs (AMD EPYC)."]}}